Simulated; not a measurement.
{"formula": "CaHoCuSe3", "space_group": "Cmcm", "property": "electric field gradients and quadrupole couplings", "method": {"name": "r²SCAN", "program": "our DFT code", "known_error": "In our tests on 74 crystals, 83 quadrupole couplings of various elements lay typically 10% from the measured ones, and within 25% four times in five, though small ones can be far off."}, "notes": ["The gradients are for atoms at rest. Vzz is the tensor's principal value of largest size. A coupling is the size of eQVzz/h, for the isotope's tabulated quadrupole moment Q (Stone, IAEA, INDC(NDS)-0833, 2021). A site's number counts its element's sites in the structure's order.", "Any hyperfine field from the 4f moments of Ho is left out.", "The remaining notes are on the crystal's structure and ground state.", "Ho is calculated as trivalent, with its 4f electrons held in the core, so their moment and levels are left out. Its PAW file is pslibrary's, regenerated with an added f projector that was set by agreement with VASP.", "r²SCAN puts Cu's and Ag's filled d levels too high, so such a compound's gap is typically 0.6 to 1.1 eV too narrow, and can close."], "structure": {"cell": {"a": 3.979, "b": 13.167, "c": 10.547}, "sites": [["Ca", "4c", 0, 0.2433, 0.25], ["Ho", "4a", 0, 0, 0], ["Cu", "4c", 0, 0.5245, 0.25], ["Se", "4c", 0, 0.9128, 0.25], ["Se", "8f", 0, 0.3585, 0.5719]], "relaxed_in": "r²SCAN", "starting_structure": "a calculated one from the Alexandria database"}, "values": {"sites": {"Ca": {"Vzz_1e21_V_per_m2": -1.42, "asymmetry": 0.63, "isotope": "43Ca", "quadrupole_coupling_size_MHz": 1.4, "highest_NQR_line_MHz": 0.288}, "Ho": {"Vzz_1e21_V_per_m2": null}, "Cu": {"Vzz_1e21_V_per_m2": 1.17, "asymmetry": 0.33, "Vzz_axis": "along a", "isotope": "63Cu", "quadrupole_coupling_size_MHz": 6.23, "highest_NQR_line_MHz": 3.17}, "Se1": {"Vzz_1e21_V_per_m2": -7.67, "asymmetry": 0.61}, "Se2": {"Vzz_1e21_V_per_m2": 8.58, "asymmetry": 0.0}}}, "ground_state": {"method": "r²SCAN", "program": "our DFT code", "energy_above_hull_meV_per_atom": 0, "magnetic_order_without_4f_moments": "none"}, "notes_on_the_results": {"notes": ["In 10²¹ V/m², Vzz comes out as +3.78 (asymmetry 0.17) at Ho. That isn't given as a value, since the 4f electrons are frozen as a round shell, which leaves out their own gradient.", "By Löwdin's projections, Cu's d orbitals hold 9.80 electrons, and dxy + dx²−y² − (dxz + dyz)/2 − dz² is −0.01, with z along the axis of Vzz. These counts move charge from anions to cations, so they compare only between sites with like neighbours, and to about 0.03 electron. A positive imbalance makes Vzz more positive, but uneven p orbitals, which aren't counted, often outweigh it."]}, "run_times": {"this_property": ["Our DFT code, r²SCAN single point with electric field gradients (12 atoms, 180 k-points): 16 s on 4 vCPUs (AMD EPYC).", "Our DFT code, r²SCAN single point (12 atoms, 180 k-points): 24 s on 4 vCPUs (AMD EPYC).", "Together these used 2.7 vCPU-minutes."]}}